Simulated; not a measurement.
{"formula": "Cs2RbFe(CN)6", "space_group": "P2_1/c", "property": "electric field gradients and quadrupole couplings", "method": {"name": "r²SCAN", "program": "dft", "known_error": "In our tests on 74 crystals, none a known magnet or with a U, 83 quadrupole couplings lay typically 10% from the measured ones, but small ones can be far off, and in four salts with nearly degenerate d orbitals Fe's Mössbauer splittings were mostly 1.6 to 3 times too large."}, "notes": ["The gradients are for atoms at rest. Vzz is the tensor's principal value of largest size. A coupling is the size of eQVzz/h, for the isotope's tabulated quadrupole moment Q (Stone, IAEA, INDC(NDS)-0833, 2021). A site's number counts its element's sites in the structure's order.", "The gradients are those of the magnetic state, whose order, uneven filling of the orbitals or slight distortion can give a site a gradient or an asymmetry that the structure's symmetry forbids. Where it makes a site's atoms differ, the largest is given. An NQR line leaves out the hyperfine field of that order, which would split it.", "The remaining notes are on the crystal's structure and ground state.", "r²SCAN can choose the wrong magnetic order, or give one to a crystal that really has none."], "caution": "Some of these results are doubtful; see the notes after them.", "values": {"sites": {"Cs": {"Vzz_1e21_V_per_m2": -3.48, "asymmetry": 0.86, "isotope": "133Cs", "quadrupole_coupling_size_MHz": 0.288, "highest_NQR_line_MHz": 0.057}, "Rb": {"Vzz_1e21_V_per_m2": -1.73, "asymmetry": 0.89, "isotope": "87Rb", "quadrupole_coupling_size_MHz": 5.58, "highest_NQR_line_MHz": 3.14}, "Fe": {"Vzz_1e21_V_per_m2": 12.0, "asymmetry": 0.23}, "C1": {"Vzz_1e21_V_per_m2": -5.82, "asymmetry": 0.0}, "C2": {"Vzz_1e21_V_per_m2": -5.81, "asymmetry": 0.01}, "C3": {"Vzz_1e21_V_per_m2": -5.83, "asymmetry": 0.02}, "N1": {"Vzz_1e21_V_per_m2": -7.68, "asymmetry": 0.18, "Vzz_axis": "towards a neighbouring C", "isotope": "14N", "quadrupole_coupling_size_MHz": 3.8, "highest_NQR_line_MHz": 3.01}, "N2": {"Vzz_1e21_V_per_m2": -7.5, "asymmetry": 0.21, "Vzz_axis": "towards a neighbouring C", "isotope": "14N", "quadrupole_coupling_size_MHz": 3.71, "highest_NQR_line_MHz": 2.98}, "N3": {"Vzz_1e21_V_per_m2": -7.63, "asymmetry": 0.17, "Vzz_axis": "towards a neighbouring C", "isotope": "14N", "quadrupole_coupling_size_MHz": 3.77, "highest_NQR_line_MHz": 2.99}}}, "structure": {"cell": {"a": 7.829, "b": 8.257, "c": 13.516, "beta": 123.98}, "sites": [["Cs", "4e", 0.2185, 0.0758, 0.743], ["Rb", "2a", 0, 0, 0], ["Fe", "2d", 0.5, 0, 0.5], ["C", "4e", 0.2646, 0.1184, 0.4688], ["C", "4e", 0.3322, 0.6915, 0.9496], ["C", "4e", 0.4227, 0.0269, 0.3395], ["N", "4e", 0.1183, 0.1884, 0.4473], ["N", "4e", 0.228, 0.6937, 0.4187], ["N", "4e", 0.377, 0.0479, 0.2423]], "relaxed_in": "r²SCAN", "starting_structure": "a calculated one from the Materials Project"}, "ground_state": {"method": "r²SCAN", "program": "dft", "energy_above_hull_meV_per_atom": 94, "magnetic_order": "ferromagnetic", "kind_of_order_is_decided_in_this_method": false}, "notes_on_the_results": {"notes": ["By Löwdin's projections, N1's p orbital along the axis of Vzz holds 1.48 electrons, and the two across it 1.17 each on average; N2's p orbital along the axis of Vzz holds 1.47 electrons, and the two across it 1.17 each on average; N3's p orbital along the axis of Vzz holds 1.48 electrons, and the two across it 1.17 each on average. These counts move charge from anions to cations, so they compare only between sites with like neighbours, and to about 0.03 electron. In our tests such counts followed large changes of a gradient, but not always those of about 10%.", "Where the asymmetry is near 1, Vzz's sign and axis say little.", "The remaining notes are on the crystal's structure and ground state.", "The magnetic order is undecided, since the lowest states are too close to rank with confidence. The spins lie 7.8 Å or more apart and hardly couple, so they would be paramagnetic at all but the lowest temperatures.", "The gap depends on the order: in r²SCAN and on the same k-points, another state, with opposed spins and no net moment, has a gap that is 0.05 eV wider.", "Without a U, the gap in r²SCAN of a compound with moments on an open d shell can be several times too narrow."]}, "run_times": {"this_property": ["r²SCAN single point with electric field gradients (32 atoms, 72 k-points, spin-polarised): 91 s on 16 vCPUs (AMD EPYC).", "r²SCAN single point (32 atoms, 72 k-points, spin-polarised): 87 s on 16 vCPUs (AMD EPYC).", "Together these used 47 vCPU-minutes."]}}